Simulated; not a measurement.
{"series": "RuH* → Ru* + H*, on the clean faces of conductors", "what_changes": "the face", "about": "These values are gathered from the members' own records, and the series may have further members that aren't given here. A pair of members is compared in the methods that have both. The methods disagree on it if two put it in opposite orders, each by more than any stated margin, and it's otherwise too close to tell if one is within that margin. Signs are counted likewise. A percentage is null where the mean size is within the margin. Agreement between methods doesn't show that they're right.", "quantities": [{"quantity": "the reaction's energy, in eV", "methods_and_checks": ["Plane-wave PAW DFT. rev-vdW-DF2 made the structures and vibrations, from starts that learned potentials proposed, and r²SCAN+rVV10, optB88-vdW and RPBE are single points on those structures. optB88-vdW is close kin to rev-vdW-DF2, so their agreement shows little, and RPBE has no dispersion, so it binds large fragments too weakly. A star marks what is adsorbed. Each fragment is alone in its cell on a clean face, where a film that grows is crowded and rough. Energies are electronic, with no zero-point energy unless they say so. Against 9 binding energies of H, O and small molecules on Ru, Rh and Ir, derived from measurements, the mean absolute error was 0.33 eV (29% of the mean size) in rev-vdW-DF2, 0.49 (43%) in r²SCAN+rVV10, 0.33 (29%) in optB88-vdW and 0.29 (25%) in RPBE. In rev-vdW-DF2, all of them were too strong. RPBE's error is mostly that of NH₃ and two alkanes, which it binds too weakly or not at all. In rev-vdW-DF2, 7 differences between them of over 0.2 eV (0.61 on average) were 25% off, and 100% had the right sign. So rev-vdW-DF2 missed our pass mark (0.2 eV and 25%, with differences under 50% off and 85% right in sign). Trends between faces are barely tested. No measured case had a halogen, a precursor or a large ligand, or was on Mo or a compound. In all 26 whole reactions that were checked against tabulated enthalpies (of metal halides, carbonyls and RuO₄), all four methods put the way from the gaseous precursor to the film too far uphill, by a mean 1.6 to 1.9 eV a molecule (47% to 57% of the mean size). Their spread doesn't show this error, and how it's shared among the steps is unknown."], "members": [{"member": "CsCl-type RuSi(110)", "rev-vdW-DF2": 0.25, "r²SCAN+rVV10": 0.07, "optB88-vdW": 0.24, "RPBE": 0.23}, {"member": "Ru(0001)", "rev-vdW-DF2": -0.24, "r²SCAN+rVV10": -0.24, "optB88-vdW": -0.22, "RPBE": -0.21}, {"member": "RuAl(100)", "rev-vdW-DF2": 0.24, "r²SCAN+rVV10": 0.49, "optB88-vdW": 0.14, "RPBE": 0.16}, {"member": "RuAl(110)", "rev-vdW-DF2": -0.38, "r²SCAN+rVV10": -0.4, "optB88-vdW": -0.34, "RPBE": -0.31}], "agreement": {"margin": 0.05, "all methods but RPBE": {"on_each_member's_sign": {"agree": 4, "disagree": 0}, "on_each_pair's_order": {"agree": 5, "disagree": 1}}, "all methods": {"on_each_member's_sign": {"agree": 4, "disagree": 0}, "on_each_pair's_order": {"agree": 5, "disagree": 1}}, "r²SCAN+rVV10 against rev-vdW-DF2": {"on_each_member's_sign": {"agree": 4, "disagree": 0}, "on_each_pair's_order": {"agree": 5, "disagree": 0, "too_close_to_tell": 1}, "mean_difference": 0.0125, "mean_absolute_difference_as_percent_of_the_mean_size": 40.5, "mean_absolute_difference_in_changes_between_members_as_percent_of_their_mean_size": 55.3}, "optB88-vdW against rev-vdW-DF2": {"on_each_member's_sign": {"agree": 4, "disagree": 0}, "on_each_pair's_order": {"agree": 5, "disagree": 0, "too_close_to_tell": 1}, "mean_difference": -0.0125, "mean_absolute_difference_as_percent_of_the_mean_size": 15.3, "mean_absolute_difference_in_changes_between_members_as_percent_of_their_mean_size": 19.0}, "RPBE against rev-vdW-DF2": {"on_each_member's_sign": {"agree": 4, "disagree": 0}, "on_each_pair's_order": {"agree": 5, "disagree": 0, "too_close_to_tell": 1}, "mean_difference": 0.0, "mean_absolute_difference_as_percent_of_the_mean_size": 18.0, "mean_absolute_difference_in_changes_between_members_as_percent_of_their_mean_size": 21.1}}}, {"quantity": "the barrier, as the rise from the reactants to the highest of them, the top and the products, in eV", "methods_and_checks": ["Plane-wave PAW DFT. rev-vdW-DF2 made the structures and vibrations, from starts that learned potentials proposed, and r²SCAN+rVV10, optB88-vdW and RPBE are single points on those structures. optB88-vdW is close kin to rev-vdW-DF2, so their agreement shows little, and RPBE has no dispersion, so it binds large fragments too weakly. A star marks what is adsorbed. Each fragment is alone in its cell on a clean face, where a film that grows is crowded and rough. Energies are electronic, with no zero-point energy unless they say so. Against 15 barriers of small molecules on Ru, Rh, Ir and NiAl, derived from measurements (three are those of functionals that match molecular beams, one of them RPBE), the mean absolute error was 0.41 eV (46% of the mean size) in rev-vdW-DF2, 0.50 (55%) in r²SCAN+rVV10, 0.35 (39%) in optB88-vdW and 0.16 (18%) in RPBE. On average rev-vdW-DF2 put the 7 from the gas 0.56 eV (77%) too low, the 5 splittings on the surface 0.29 eV (31%) too low and the 3 recombinations 0.28 eV (22%) too high. In rev-vdW-DF2, 29 differences between them of over 0.2 eV (0.87 on average) were 58% off, and 86% had the right sign. So rev-vdW-DF2 missed our pass mark (0.2 eV and 25%, with differences under 50% off and 85% right in sign). RPBE met it. Trends between faces are barely tested. No measured case had a halogen, a precursor or a large ligand, or was on Mo or a silicide. In all 26 whole reactions that were checked against tabulated enthalpies (of metal halides, carbonyls and RuO₄), all four methods put the way from the gaseous precursor to the film too far uphill, by a mean 1.6 to 1.9 eV a molecule (47% to 57% of the mean size). Their spread doesn't show this error, and how it's shared among the steps is unknown."], "members": [{"member": "CsCl-type RuSi(110)", "rev-vdW-DF2": 0.46, "r²SCAN+rVV10": 0.35, "optB88-vdW": 0.47, "RPBE": 0.47}, {"member": "Ru(0001)", "rev-vdW-DF2": 0.14, "r²SCAN+rVV10": 0.16, "optB88-vdW": 0.16, "RPBE": 0.16}, {"member": "RuAl(100)", "rev-vdW-DF2": 0.73, "r²SCAN+rVV10": 0.8, "optB88-vdW": 0.75, "RPBE": 0.78}, {"member": "RuAl(110)", "rev-vdW-DF2": 0.0, "r²SCAN+rVV10": 0.04, "optB88-vdW": 0.02, "RPBE": 0.13}], "agreement": {"margin": 0.05, "all methods but RPBE": {"on_each_member's_sign": {"agree": 3, "disagree": 0, "too_close_to_tell": 1}, "on_each_pair's_order": {"agree": 6, "disagree": 0}}, "all methods": {"on_each_member's_sign": {"agree": 3, "disagree": 0, "too_close_to_tell": 1}, "on_each_pair's_order": {"agree": 5, "disagree": 0, "too_close_to_tell": 1}}, "r²SCAN+rVV10 against rev-vdW-DF2": {"on_each_member's_sign": {"agree": 3, "disagree": 0, "too_close_to_tell": 1}, "on_each_pair's_order": {"agree": 6, "disagree": 0}, "mean_difference": 0.005, "mean_absolute_difference_as_percent_of_the_mean_size": 18.0, "mean_absolute_difference_in_changes_between_members_as_percent_of_their_mean_size": 22.3}, "optB88-vdW against rev-vdW-DF2": {"on_each_member's_sign": {"agree": 3, "disagree": 0, "too_close_to_tell": 1}, "on_each_pair's_order": {"agree": 6, "disagree": 0}, "mean_difference": 0.0175, "mean_absolute_difference_as_percent_of_the_mean_size": 5.3, "mean_absolute_difference_in_changes_between_members_as_percent_of_their_mean_size": 1.2}, "RPBE against rev-vdW-DF2": {"on_each_member's_sign": {"agree": 3, "disagree": 0, "too_close_to_tell": 1}, "on_each_pair's_order": {"agree": 5, "disagree": 0, "too_close_to_tell": 1}, "mean_difference": 0.0525, "mean_absolute_difference_as_percent_of_the_mean_size": 15.8, "mean_absolute_difference_in_changes_between_members_as_percent_of_their_mean_size": 15.5}}}]}